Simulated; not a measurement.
{"formula": "Sr2Ga2O5", "space_group": "Pbca", "property": "dielectric response", "method": {"name": "r²SCAN perturbation theory, at 0 K", "program": "dft", "known_error": "In our tests against measurements, in r²SCAN, electronic permittivities of main-group and closed-shell compounds were typically 4% too high (65 crystals), and static ones under 20 were 4% off (85, mostly measured at room temperature)."}, "notes": ["The indices and the reflectance, at normal incidence, hold well below the gap and above the vibrations, and the polarisability is by Clausius and Mossotti's relation. A single permittivity is a mean over directions, and the single index and the reflectance follow from the mean electronic permittivity. The principal indices are listed lowest first, and the birefringence is their spread.", "Tensors have x along a and y in the plane of a and b, and a Born tensor is that of the atom at its site's listed position, with a row for each direction of the field. An element's sites are numbered in the structure's order.", "The listed frequencies are harmonic, at Γ and transverse, with each degenerate set given once. Stability away from Γ wasn't calculated.", "The remaining notes are on the crystal's structure and ground state.", "The measured crystal that matches it was made under high pressure, and may be only metastable at normal pressure.", "The gap in r²SCAN is typically 20 to 30% too narrow, by our tests."], "values": {"static_permittivity": 11.2, "electronic_permittivity": 3.35, "ionic_permittivity": 7.82, "refractive_index": 1.83, "principal_refractive_indices": [1.824, 1.833, 1.835], "birefringence": 0.011, "reflectance_below_the_gap": 0.086, "electronic_polarisability_Å3_per_formula_unit": 13.5, "static_permittivity_tensor": [[10.5, 0, 0], [0, 11.1, 0], [0, 0, 11.9]], "electronic_permittivity_tensor": [[3.36, 0, 0], [0, 3.33, 0], [0, 0, 3.37]], "born_charges_e": [{"site": "Sr1", "mean": 2.51, "tensor": [[2.5, 0.03, -0.14], [-0.03, 2.43, 0.13], [-0.24, 0.05, 2.6]]}, {"site": "Sr2", "mean": 2.47, "tensor": [[2.49, -0.01, -0.05], [-0.01, 2.54, -0.09], [0.01, -0.12, 2.39]]}, {"site": "Ga1", "mean": 2.61, "tensor": [[2.66, 0.03, 0.33], [-0.03, 2.54, -0.01], [0.01, -0.07, 2.63]]}, {"site": "Ga2", "mean": 2.65, "tensor": [[2.64, 0.18, -0.22], [0.08, 2.54, -0.01], [-0.27, 0.1, 2.76]]}, {"site": "O1", "mean": -2.09, "tensor": [[-2.09, -0.29, 0], [-0.25, -2.06, 0.2], [0.08, 0.28, -2.1]]}, {"site": "O2", "mean": -2.01, "tensor": [[-2.27, -0.15, -0.49], [-0.17, -1.93, -0.11], [-0.38, -0.04, -1.84]]}, {"site": "O3", "mean": -2.06, "tensor": [[-2.09, 0.11, -0.47], [0.05, -1.99, -0.19], [-0.4, -0.24, -2.09]]}, {"site": "O4", "mean": -1.99, "tensor": [[-1.81, -0.05, 0.31], [0.05, -1.82, -0.29], [0.49, -0.25, -2.35]]}, {"site": "O5", "mean": -2.09, "tensor": [[-2.05, -0.14, 0.02], [-0.09, -2.25, -0.1], [0.04, -0.05, -1.99]]}], "infrared_active_frequencies_cm-1": [77, 83, 83, 88, 88, 96, 96, 113, 121, 125, 131, 133, 138, 140, 143, 152, 154, 157, 159, 166, 169, 170, 170, 184, 191, 193, 197, 199, 201, 209, 211, 220, 221, 229, 230, 237, 258, 259, 265, 279, 283, 284, 291, 304, 309, 311, 321, 330, 345, 353, 360, 372, 373, 397, 435, 441, 454, 462, 466, 470, 495, 500, 519, 590, 597, 609, 615, 616, 623, 631, 632, 674, 714, 716, 717, 728, 733, 736], "permittivity_that_each_adds": [0.12, 0.55, 0.46, 0.33, 0.02, 0.09, 0.15, 0.02, 0.01, 0.32, 0.0, 0.08, 0.1, 0.04, 0.04, 0.0, 0.04, 0.01, 0.05, 0.06, 0.0, 0.01, 0.59, 0.04, 0.0, 0.32, 0.0, 0.0, 0.22, 0.13, 0.0, 0.03, 0.02, 0.0, 0.25, 0.01, 0.0, 0.17, 0.0, 0.25, 0.02, 1.04, 0.62, 0.0, 0.23, 0.01, 0.07, 0.01, 0.02, 0.0, 0.03, 0.02, 0.02, 0.01, 0.12, 0.0, 0.0, 0.0, 0.01, 0.21, 0.13, 0.07, 0.06, 0.11, 0.01, 0.11, 0.0, 0.13, 0.0, 0.03, 0.05, 0.02, 0.03, 0.01, 0.0, 0.0, 0.01, 0.0], "other_optical_frequencies_cm-1": [51, 70, 73, 75, 76, 77, 79, 84, 89, 90, 91, 93, 93, 95, 96, 103, 106, 113, 115, 115, 116, 116, 126, 126, 128, 134, 137, 137, 138, 140, 141, 143, 148, 149, 153, 159, 160, 161, 168, 169, 170, 171, 172, 173, 177, 184, 185, 186, 186, 194, 194, 195, 195, 204, 204, 205, 218, 220, 223, 224, 228, 232, 233, 235, 240, 250, 263, 267, 276, 282, 283, 284, 287, 294, 304, 305, 313, 314, 314, 320, 324, 329, 330, 337, 340, 345, 353, 353, 367, 368, 370, 392, 398, 398, 421, 448, 452, 455, 458, 462, 462, 463, 471, 473, 480, 489, 502, 507, 511, 514, 588, 589, 601, 604, 610, 611, 612, 615, 616, 618, 641, 649, 650, 658, 660, 670, 671, 672, 680, 704, 730, 731, 733, 746, 753], "highest_polar_longitudinal_frequency_cm-1": 743}, "structure": {"cell": {"a": 9.647, "b": 10.71, "c": 9.982}, "sites": [["Sr", "8c", 0.0061, 0.2489, 0.0056], ["Sr", "8c", 0.2487, 0.2275, 0.2458], ["Ga", "8c", 0.0378, 0.0303, 0.7361], ["Ga", "8c", 0.2329, 0.5046, 0.9659], ["O", "8c", 0.0106, 0.6925, 0.7334], ["O", "8c", 0.0903, 0.0617, 0.3588], ["O", "8c", 0.1086, 0.5606, 0.3808], ["O", "8c", 0.1927, 0.068, 0.628], ["O", "8c", 0.2434, 0.6742, 0.9869]], "relaxed_in": "r²SCAN", "starting_structure": "a measured one from the Crystallography Open Database"}, "ground_state": {"method": "r²SCAN", "program": "dft", "energy_above_hull_meV_per_atom": 0, "magnetic_order": "none"}, "notes_on_the_results": {"notes": ["Of the 7.82 that the ions add to the mean permittivity, 1.04 comes from the vibration at 284 cm⁻¹ (kinetic energy 72% O and 24% Ga). The lowest vibration that adds 0.1 or more is at 77 cm⁻¹ (60% Sr, 20% O and 19% Ga), and adds 0.12. The polar vibrations' mean frequency, weighted by what each adds and taken over inverse squares, is 147 cm⁻¹.", "The lowest optical vibration's kinetic energy is 63% Sr, 19% Ga and 17% O, and the highest one's 94% O.", "The structure's symmetry forbids piezoelectricity."]}, "run_times": {"this_property": ["r²SCAN DFPT Γ-point phonons, permittivity and Born charges with their ground state (72 atoms, 3×3×3 k-mesh, further k-points of its own for the field's response): 13 min on 16 vCPUs (AMD EPYC)."]}}